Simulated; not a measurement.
{"material": "amorphous Pr₀.₇La₀.₃O₀.₉₁N₀.₃₉ on GaN", "family": "amorphous insulators on GaN and silicon carbide", "design": {"channel": "GaN", "host": "Pr", "guest": "La", "share": 0.3, "nitrogen": 0.3}, "what": "one periodic stack of amorphous Pr₀.₇La₀.₃O₀.₉₁N₀.₃₉ and GaN(0001), with two interfaces", "formula": "Ga120La13Pr30H18N139O45", "method": "Quenched from the melt with the learned potential PET-MAD, and partly relaxed in r²SCAN (our DFT code) with the channel's inner planes held. The barriers use this stack's line-up, HSE06 edges for the channel, and dielectric-dependent PBE0 edges for the vibrating glass. The channel is two mirrored halves, whose backs are capped with hydrogen and face each other across a gap.", "check_against_measurements": {"summary": "Barriers for holes were compared with 18 photoemission values from three groups, mostly of simple oxides on GaN. A change of insulator within one group's values was 0.63 eV off, against 1.03 eV for predicting no change, but among the metal oxides alone it was hardly better than predicting no change. Barriers for electrons failed the same check (1.6 eV off, no better than no change), and oxynitrides, the interface's own dipole and the other properties are unchecked.", "properties": {"barrier for holes": {"bar": "missed, with an error in a change of 0.63 eV, where 0.5 was allowed and predicting no change gives 1.03", "least_change_taken_as_resolved": "0.65 eV"}}, "failed": {"barrier for electrons": "an error in a change of 1.63 eV, against a bar of 0.50 and 1.60 for predicting no change"}}, "known_limit": "Against 12 measured cases on GaN and SiC, ten of this method's conduction edges were within about 0.8 eV, as often high as low. MgO's was about 3 eV too low, and that of an oxide of Al and Ti 1.5 eV too high. So a change in the barrier for electrons between insulators was no better than predicting none. Where our DFT code holds a lanthanide's 4f shell in the core, it uses pslibrary's PAW files with an added f projector. That projector was set by agreement with VASP, so a repeat in VASP isn't wholly independent.", "caveats": ["The learned potential treated Pr as La. DFT has Pr with its 4f shell in the core, so the edges leave out any 4f levels.", "By our own rule, a cell is partly crystallised if its cations' strongest Bragg peak is over half a perfect crystal's. Glassy ones have 0.15 to 0.4 of it, and some lie between.", "The hybrid's gaps of these glasses can miss those of real films by about 2 eV either way. Silica's is 9.9 eV against a measured 8.9 (Afanas'ev and Stesmans, 2000), and MgO's barriers on GaN are 2.3 eV for holes and 0.1 for electrons, against a measured 1.2 and 2.8 (Supardan and colleagues, 2019)."], "quench_ps": 13.8, "partly_crystallised": false, "strongest_bragg_peak_of_the_cations": 0.285, "barriers_ev": {"electrons": 0.481, "holes": -0.806}, "r2scan_gap_at_one_k_point_ev": 1.273, "largest_force_left_ev_angstrom": 0.189, "structure_from_learned_potential": {"lattice_angstrom": [[9.567, 5.524, 0.0], [-9.567, 5.524, 0.0], [0.0, 0.0, 50.057]], "sites_fractional": [["Ga", 0.0029, 0.4927, 0.5638], ["Ga", 0.1685, 0.8406, 0.5599], ["Ga", 0.0028, 0.9982, 0.553], ["Ga", 0.159, 0.3199, 0.5658], ["Ga", 0.3326, 0.676, 0.5626], ["Ga", 0.3554, 0.1699, 0.5569], ["Ga", 0.5007, 0.5069, 0.5627], ["Ga", 0.6669, 0.8335, 0.5522], ["Ga", 0.5011, 0.0206, 0.5618], ["Ga", 0.652, 0.324, 0.56], ["Ga", 0.839, 0.6613, 0.5663], ["Ga", 0.8166, 0.1553, 0.5631], ["N", 0.1647, 0.669, 0.5487], ["N", 0.3324, 0.9946, 0.5446], ["N", 0.1758, 0.1642, 0.5487], ["N", 0.3272, 0.5002, 0.5511], ["N", 0.5023, 0.8436, 0.5488], ["N", 0.5034, 0.349, 0.5458], ["N", 0.6721, 0.6675, 0.5489], ["N", 0.8362, 0.0012, 0.547], ["N", 0.6666, 0.1695, 0.546], ["N", 0.8311, 0.4923, 0.5503], ["N", 0.9954, 0.8275, 0.5476], ["N", 0.9943, 0.3191, 0.5497], ["Ga", 0.1658, 0.6662, 0.5094], ["Ga", 0.333, 0.9984, 0.507], ["Ga", 0.1701, 0.1697, 0.5082], ["Ga", 0.332, 0.4996, 0.5105], ["Ga", 0.4968, 0.8346, 0.5084], ["Ga", 0.5018, 0.3364, 0.5075], ["Ga", 0.6677, 0.6632, 0.5087], ["Ga", 0.834, 0.0028, 0.5068], ["Ga", 0.6669, 0.1671, 0.5079], ["Ga", 0.8337, 0.4985, 0.5103], ["Ga", 0.9991, 0.8296, 0.5081], ["Ga", 0.9994, 0.3317, 0.5103], ["N", 0.0, 0.5, 0.4958], ["N", 0.1667, 0.8333, 0.4958], ["N", 0.0, 0.0, 0.4958], ["N", 0.1667, 0.3333, 0.4958], ["N", 0.3333, 0.6667, 0.4958], ["N", 0.3333, 0.1667, 0.4958], ["N", 0.5, 0.5, 0.4958], ["N", 0.6667, 0.8333, 0.4958], ["N", 0.5, 0.0, 0.4958], ["N", 0.6667, 0.3333, 0.4958], ["N", 0.8333, 0.6667, 0.4958], ["N", 0.8333, 0.1667, 0.4958], ["Ga", 0.0, 0.5, 0.4567], ["Ga", 0.1667, 0.8333, 0.4567], ["Ga", 0.0, 0.0, 0.4567], ["Ga", 0.1667, 0.3333, 0.4567], ["Ga", 0.3333, 0.6667, 0.4567], ["Ga", 0.3333, 0.1667, 0.4567], ["Ga", 0.5, 0.5, 0.4567], ["Ga", 0.6667, 0.8333, 0.4567], ["Ga", 0.5, 0.0, 0.4567], ["Ga", 0.6667, 0.3333, 0.4567], ["Ga", 0.8333, 0.6667, 0.4567], ["Ga", 0.8333, 0.1667, 0.4567], ["N", 0.1667, 0.6667, 0.444], ["N", 0.3333, 1.0, 0.444], ["N", 0.1667, 0.1667, 0.444], ["N", 0.3333, 0.5, 0.444], ["N", 0.5, 0.8333, 0.444], ["N", 0.5, 0.3333, 0.444], ["N", 0.6667, 0.6667, 0.444], ["N", 0.8333, 1.0, 0.444], ["N", 0.6667, 0.1667, 0.444], ["N", 0.8333, 0.5, 0.444], ["N", 0.0, 0.8333, 0.444], ["N", 1.0, 0.3333, 0.444], ["Ga", 0.1667, 0.6667, 0.4049], ["Ga", 0.3333, 1.0, 0.4049], ["Ga", 0.1667, 0.1667, 0.4049], ["Ga", 0.3333, 0.5, 0.4049], ["Ga", 0.5, 0.8333, 0.4049], ["Ga", 0.5, 0.3333, 0.4049], ["Ga", 0.6667, 0.6667, 0.4049], ["Ga", 0.8333, 1.0, 0.4049], ["Ga", 0.6667, 0.1667, 0.4049], ["Ga", 0.8333, 0.5, 0.4049], ["Ga", 0.0, 0.8333, 0.4049], ["Ga", 1.0, 0.3333, 0.4049], ["N", 0.0, 0.5, 0.3921], ["N", 0.1667, 0.8333, 0.3921], ["N", 0.0, 0.0, 0.3921], ["N", 0.1667, 0.3333, 0.3921], ["N", 0.3333, 0.6667, 0.3921], ["N", 0.3333, 0.1667, 0.3921], ["N", 0.5, 0.5, 0.3921], ["N", 0.6667, 0.8333, 0.3921], ["N", 0.5, 0.0, 0.3921], ["N", 0.6667, 0.3333, 0.3921], ["N", 0.8333, 0.6667, 0.3921], ["N", 0.8333, 0.1667, 0.3921], ["Ga", 0.0, 0.5, 0.353], ["Ga", 0.1667, 0.8333, 0.353], ["Ga", 0.0, 0.0, 0.353], ["Ga", 0.1667, 0.3333, 0.353], ["Ga", 0.3333, 0.6667, 0.353], ["Ga", 0.3333, 0.1667, 0.353], ["Ga", 0.5, 0.5, 0.353], ["Ga", 0.6667, 0.8333, 0.353], ["Ga", 0.5, 0.0, 0.353], ["Ga", 0.6667, 0.3333, 0.353], ["Ga", 0.8333, 0.6667, 0.353], ["Ga", 0.8333, 0.1667, 0.353], ["N", 0.1667, 0.6667, 0.3402], ["N", 0.3333, 1.0, 0.3402], ["N", 0.1667, 0.1667, 0.3402], ["N", 0.3333, 0.5, 0.3402], ["N", 0.5, 0.8333, 0.3402], ["N", 0.5, 0.3333, 0.3402], ["N", 0.6667, 0.6667, 0.3402], ["N", 0.8333, 1.0, 0.3402], ["N", 0.6667, 0.1667, 0.3402], ["N", 0.8333, 0.5, 0.3402], ["N", 0.0, 0.8333, 0.3402], ["N", 1.0, 0.3333, 0.3402], ["H", 0.3333, 1.0, 0.3198], ["H", 0.1667, 0.1667, 0.3198], ["H", 0.3333, 0.5, 0.3198], ["H", 0.5, 0.8333, 0.3198], ["H", 0.6667, 0.6667, 0.3198], ["H", 0.6667, 0.1667, 0.3198], ["H", 0.8333, 0.5, 0.3198], ["H", 0.0, 0.8333, 0.3198], ["H", 1.0, 0.3333, 0.3198], ["Ga", 0.9892, 0.4893, 0.9987], ["Ga", 0.1711, 0.8225, 0.9982], ["Ga", 0.9873, 0.9846, 0.0021], ["Ga", 0.1647, 0.3285, 0.9954], ["Ga", 0.3453, 0.6677, 0.9997], ["Ga", 0.3311, 0.1589, 0.9968], ["Ga", 0.5106, 0.5057, 0.9944], ["Ga", 0.6872, 0.8583, 0.9979], ["Ga", 0.5233, 0.0036, 0.0005], ["Ga", 0.6621, 0.3374, 0.0079], ["Ga", 0.8323, 0.6725, 0.0056], ["Ga", 0.8199, 0.1576, 0.0013], ["N", 0.1655, 0.6544, 0.0115], ["N", 0.3417, 0.9952, 0.0099], ["N", 0.1626, 0.1576, 0.0102], ["N", 0.3367, 0.494, 0.0103], ["N", 0.5078, 0.8328, 0.0136], ["N", 0.4922, 0.3317, 0.0119], ["N", 0.6664, 0.6746, 0.012], ["N", 0.8407, 0.0083, 0.0165], ["N", 0.6675, 0.1763, 0.0158], ["N", 0.8319, 0.5039, 0.0135], ["N", 0.0078, 0.8294, 0.0133], ["N", 0.995, 0.3263, 0.0112], ["Ga", 0.1671, 0.665, 0.051], ["Ga", 0.3348, 0.9997, 0.0505], ["Ga", 0.1661, 0.1665, 0.0505], ["Ga", 0.3336, 0.4986, 0.0501], ["Ga", 0.5009, 0.8326, 0.052], ["Ga", 0.4957, 0.3334, 0.0519], ["Ga", 0.6637, 0.6675, 0.0516], ["Ga", 0.8334, 0.0002, 0.0537], ["Ga", 0.6668, 0.166, 0.0541], ["Ga", 0.8355, 0.5012, 0.0535], ["Ga", 0.0028, 0.8345, 0.0528], ["Ga", 0.0003, 0.3318, 0.0508], ["N", 0.0, 0.5, 0.0647], ["N", 0.1667, 0.8333, 0.0647], ["N", 0.0, 0.0, 0.0647], ["N", 0.1667, 0.3333, 0.0647], ["N", 0.3333, 0.6667, 0.0647], ["N", 0.3333, 0.1667, 0.0647], ["N", 0.5, 0.5, 0.0647], ["N", 0.6667, 0.8333, 0.0647], ["N", 0.5, 0.0, 0.0647], ["N", 0.6667, 0.3333, 0.0647], ["N", 0.8333, 0.6667, 0.0647], ["N", 0.8333, 0.1667, 0.0647], ["Ga", 0.0, 0.5, 0.1038], ["Ga", 0.1667, 0.8333, 0.1038], ["Ga", 0.0, 0.0, 0.1038], ["Ga", 0.1667, 0.3333, 0.1038], ["Ga", 0.3333, 0.6667, 0.1038], ["Ga", 0.3333, 0.1667, 0.1038], ["Ga", 0.5, 0.5, 0.1038], ["Ga", 0.6667, 0.8333, 0.1038], ["Ga", 0.5, 0.0, 0.1038], ["Ga", 0.6667, 0.3333, 0.1038], ["Ga", 0.8333, 0.6667, 0.1038], ["Ga", 0.8333, 0.1667, 0.1038], ["N", 0.1667, 0.6667, 0.1166], ["N", 0.3333, 1.0, 0.1166], ["N", 0.1667, 0.1667, 0.1166], ["N", 0.3333, 0.5, 0.1166], ["N", 0.5, 0.8333, 0.1166], ["N", 0.5, 0.3333, 0.1166], ["N", 0.6667, 0.6667, 0.1166], ["N", 0.8333, 1.0, 0.1166], ["N", 0.6667, 0.1667, 0.1166], ["N", 0.8333, 0.5, 0.1166], ["N", 0.0, 0.8333, 0.1166], ["N", 1.0, 0.3333, 0.1166], ["Ga", 0.1667, 0.6667, 0.1557], ["Ga", 0.3333, 1.0, 0.1557], ["Ga", 0.1667, 0.1667, 0.1557], ["Ga", 0.3333, 0.5, 0.1557], ["Ga", 0.5, 0.8333, 0.1557], ["Ga", 0.5, 0.3333, 0.1557], ["Ga", 0.6667, 0.6667, 0.1557], ["Ga", 0.8333, 1.0, 0.1557], ["Ga", 0.6667, 0.1667, 0.1557], ["Ga", 0.8333, 0.5, 0.1557], ["Ga", 0.0, 0.8333, 0.1557], ["Ga", 1.0, 0.3333, 0.1557], ["N", 0.0, 0.5, 0.1684], ["N", 0.1667, 0.8333, 0.1684], ["N", 0.0, 0.0, 0.1684], ["N", 0.1667, 0.3333, 0.1684], ["N", 0.3333, 0.6667, 0.1684], ["N", 0.3333, 0.1667, 0.1684], ["N", 0.5, 0.5, 0.1684], ["N", 0.6667, 0.8333, 0.1684], ["N", 0.5, 0.0, 0.1684], ["N", 0.6667, 0.3333, 0.1684], ["N", 0.8333, 0.6667, 0.1684], ["N", 0.8333, 0.1667, 0.1684], ["Ga", 0.0, 0.5, 0.2075], ["Ga", 0.1667, 0.8333, 0.2075], ["Ga", 0.0, 0.0, 0.2075], ["Ga", 0.1667, 0.3333, 0.2075], ["Ga", 0.3333, 0.6667, 0.2075], ["Ga", 0.3333, 0.1667, 0.2075], ["Ga", 0.5, 0.5, 0.2075], ["Ga", 0.6667, 0.8333, 0.2075], ["Ga", 0.5, 0.0, 0.2075], ["Ga", 0.6667, 0.3333, 0.2075], ["Ga", 0.8333, 0.6667, 0.2075], ["Ga", 0.8333, 0.1667, 0.2075], ["N", 0.1667, 0.6667, 0.2203], ["N", 0.3333, 1.0, 0.2203], ["N", 0.1667, 0.1667, 0.2203], ["N", 0.3333, 0.5, 0.2203], ["N", 0.5, 0.8333, 0.2203], ["N", 0.5, 0.3333, 0.2203], ["N", 0.6667, 0.6667, 0.2203], ["N", 0.8333, 1.0, 0.2203], ["N", 0.6667, 0.1667, 0.2203], ["N", 0.8333, 0.5, 0.2203], ["N", 0.0, 0.8333, 0.2203], ["N", 1.0, 0.3333, 0.2203], ["H", 0.3333, 1.0, 0.2407], ["H", 0.1667, 0.1667, 0.2407], ["H", 0.3333, 0.5, 0.2407], ["H", 0.5, 0.8333, 0.2407], ["H", 0.6667, 0.6667, 0.2407], ["H", 0.6667, 0.1667, 0.2407], ["H", 0.8333, 0.5, 0.2407], ["H", 0.0, 0.8333, 0.2407], ["H", 1.0, 0.3333, 0.2407], ["N", 0.4545, 0.797, 0.7701], ["Pr", 0.612, 0.8389, 0.6185], ["La", 0.7512, 0.0542, 0.874], ["Pr", 0.9832, 0.729, 0.6968], ["O", 0.9919, 0.5081, 0.7106], ["La", 0.8944, 0.6551, 0.7742], ["N", 0.5703, 0.5164, 0.9582], ["Pr", 0.2576, 0.333, 0.7495], ["O", 0.8413, 0.8183, 0.7892], ["N", 0.6129, 0.1299, 0.9066], ["Pr", 0.5784, 0.3232, 0.7547], ["O", 0.4054, 0.4504, 0.7897], ["N", 0.3571, 0.1944, 0.7313], ["O", 0.4819, 0.6448, 0.6534], ["Pr", 0.0677, 0.0342, 0.878], ["O", 0.998, 0.9497, 0.9241], ["O", 0.1673, 0.8097, 0.6672], ["N", 0.7081, 0.8739, 0.7142], ["Pr", 0.3042, 0.5089, 0.6196], ["Pr", 0.6763, 0.5788, 0.8599], ["O", 0.1254, 0.8668, 0.8825], ["N", 0.7937, 0.0625, 0.7715], ["N", 0.7603, 0.5606, 0.9025], ["O", 0.0351, 0.9743, 0.694], ["La", 0.2823, 0.0487, 0.6919], ["O", 0.2889, 0.5149, 0.9038], ["La", 0.1114, 0.3994, 0.6909], ["Pr", 0.2466, 0.6731, 0.7453], ["O", 0.1658, 0.5945, 0.8542], ["O", 0.3777, 0.7002, 0.9633], ["O", 0.8556, 0.9401, 0.8529], ["N", 0.6855, 0.0327, 0.9728], ["La", 0.5747, 0.1425, 0.6276], ["O", 0.1829, 0.8954, 0.5958], ["O", 0.7602, 0.5745, 0.682], ["O", 0.3725, 0.1467, 0.6505], ["Pr", 0.5839, 0.6267, 0.705], ["Pr", 0.237, 0.1073, 0.6145], ["O", 0.1494, 0.7896, 0.9621], ["N", 0.1545, 0.2651, 0.603], ["Pr", 0.4621, 0.1269, 0.8736], ["Pr", 0.7768, 0.3534, 0.6863], ["O", 0.9332, 0.4542, 0.963], ["La", 0.782, 0.3483, 0.8283], ["La", 0.2455, 0.9956, 0.7626], ["O", 0.6275, 0.8285, 0.9079], ["N", 0.3354, 0.5681, 0.715], ["Pr", 0.8468, 0.9977, 0.6755], ["Pr", 0.1322, 0.8108, 0.8333], ["La", 0.3624, 0.754, 0.6749], ["Pr", 0.505, 0.9493, 0.8097], ["Pr", 0.1676, 0.5648, 0.9414], ["Pr", 0.3837, 0.7237, 0.8757], ["Pr", 0.9315, 0.9852, 0.7423], ["Pr", 0.6936, 0.5684, 0.6329], ["La", 0.3569, 0.3565, 0.9339], ["O", 0.483, 0.7219, 0.8299], ["Pr", 0.521, 0.9108, 0.9366], ["N", 0.8665, 0.6577, 0.603], ["La", 0.9901, 0.6305, 0.8859], ["N", 0.151, 0.3212, 0.9572], ["O", 0.5178, 0.533, 0.5996], ["O", 0.919, 0.2512, 0.8434], ["Pr", 0.9037, 0.2963, 0.7567], ["O", 0.1574, 0.036, 0.8338], ["O", 0.5464, 0.9416, 0.6511], ["O", 0.7957, 0.4046, 0.7828], ["N", 0.4732, 0.1676, 0.5871], ["O", 0.3726, 0.7209, 0.5989], ["O", 0.3017, 0.7916, 0.9124], ["La", 0.7554, 0.3604, 0.9293], ["O", 0.563, 0.3454, 0.8464], ["O", 0.0336, 0.2262, 0.7275], ["O", 0.4496, 0.1254, 0.7897], ["N", 0.6601, 0.5702, 0.7481], ["O", 0.3492, 0.8892, 0.7168], ["O", 0.9577, 0.1568, 0.8991], ["O", 0.6312, 0.1166, 0.8429], ["O", 0.3042, 0.1756, 0.8995], ["O", 0.3617, 0.9021, 0.8477], ["O", 0.1484, 0.7678, 0.789], ["Pr", 0.9457, 0.1089, 0.9438], ["O", 0.8537, 0.8857, 0.9722], ["Pr", 0.7367, 0.7159, 0.934], ["Pr", 0.0818, 0.6874, 0.6212], ["N", 0.0543, 0.4923, 0.5996], ["O", 0.694, 0.2305, 0.7289], ["O", 0.3282, 0.1539, 0.9598], ["N", 0.8731, 0.5939, 0.8439], ["Pr", 0.2109, 0.9552, 0.9308], ["La", 0.2638, 0.5381, 0.8124], ["La", 0.9438, 0.2798, 0.6208], ["O", 0.2379, 0.3579, 0.8394], ["O", 0.7257, 0.362, 0.6416], ["O", 0.9664, 0.4352, 0.9072], ["N", 0.1373, 0.1231, 0.7771], ["Pr", 0.3423, 0.2492, 0.8172], ["O", 0.1809, 0.5505, 0.6542], ["Pr", 0.9427, 0.0444, 0.8099], ["O", 0.7798, 0.8349, 0.6436], ["Pr", 0.5924, 0.9747, 0.7367], ["Pr", 0.0992, 0.369, 0.8751], ["Pr", 0.5925, 0.6911, 0.78], ["N", 0.7369, 0.0938, 0.5984], ["N", 0.8978, 0.2408, 0.6689], ["O", 0.0239, 0.8153, 0.7408], ["O", 0.1405, 0.4594, 0.7716]]}, "structure_after_r2scan": {"lattice_angstrom": [[9.567, 5.524, 0.0], [-9.567, 5.524, 0.0], [0.0, 0.0, 50.057]], "sites_fractional": [["Ga", 0.0068, 0.4968, 0.5643], ["Ga", 0.1695, 0.8401, 0.5602], ["Ga", 0.003, 0.9991, 0.5541], ["Ga", 0.1625, 0.3216, 0.5656], ["Ga", 0.3365, 0.6792, 0.5616], ["Ga", 0.3551, 0.1711, 0.5569], ["Ga", 0.5025, 0.5062, 0.5632], ["Ga", 0.6668, 0.834, 0.5524], ["Ga", 0.5011, 0.0232, 0.5619], ["Ga", 0.6531, 0.3261, 0.5604], ["Ga", 0.8395, 0.6644, 0.5671], ["Ga", 0.8181, 0.1608, 0.5631], ["N", 0.1676, 0.671, 0.5483], ["N", 0.332, 0.9958, 0.5447], ["N", 0.1759, 0.1648, 0.5482], ["N", 0.3303, 0.5021, 0.5508], ["N", 0.5047, 0.8474, 0.5479], ["N", 0.5041, 0.3489, 0.5457], ["N", 0.6717, 0.6683, 0.5488], ["N", 0.8365, 0.003, 0.5475], ["N", 0.6666, 0.1715, 0.5458], ["N", 0.8325, 0.495, 0.5507], ["N", 0.9971, 0.8295, 0.5477], ["N", 0.997, 0.3225, 0.5497], ["Ga", 0.1661, 0.6665, 0.5095], ["Ga", 0.333, 0.9983, 0.5073], ["Ga", 0.1698, 0.1693, 0.5084], ["Ga", 0.3324, 0.4996, 0.5107], ["Ga", 0.4974, 0.8354, 0.5084], ["Ga", 0.5019, 0.3364, 0.5077], ["Ga", 0.6677, 0.6632, 0.509], ["Ga", 0.8344, 0.003, 0.5074], ["Ga", 0.6666, 0.1673, 0.5081], ["Ga", 0.8337, 0.4987, 0.5108], ["Ga", 0.9992, 0.83, 0.5086], ["Ga", 0.9997, 0.3323, 0.5105], ["N", 0.0, 0.5, 0.4958], ["N", 0.1667, 0.8333, 0.4958], ["N", 0.0, 0.0, 0.4958], ["N", 0.1667, 0.3333, 0.4958], ["N", 0.3333, 0.6667, 0.4958], ["N", 0.3333, 0.1667, 0.4958], ["N", 0.5, 0.5, 0.4958], ["N", 0.6667, 0.8333, 0.4958], ["N", 0.5, 0.0, 0.4958], ["N", 0.6667, 0.3333, 0.4958], ["N", 0.8333, 0.6667, 0.4958], ["N", 0.8333, 0.1667, 0.4958], ["Ga", 0.0, 0.5, 0.4567], ["Ga", 0.1667, 0.8333, 0.4567], ["Ga", 0.0, 0.0, 0.4567], ["Ga", 0.1667, 0.3333, 0.4567], ["Ga", 0.3333, 0.6667, 0.4567], ["Ga", 0.3333, 0.1667, 0.4567], ["Ga", 0.5, 0.5, 0.4567], ["Ga", 0.6667, 0.8333, 0.4567], ["Ga", 0.5, 0.0, 0.4567], ["Ga", 0.6667, 0.3333, 0.4567], ["Ga", 0.8333, 0.6667, 0.4567], ["Ga", 0.8333, 0.1667, 0.4567], ["N", 0.1667, 0.6667, 0.444], ["N", 0.3333, 1.0, 0.444], ["N", 0.1667, 0.1667, 0.444], ["N", 0.3333, 0.5, 0.444], ["N", 0.5, 0.8333, 0.444], ["N", 0.5, 0.3333, 0.444], ["N", 0.6667, 0.6667, 0.444], ["N", 0.8333, 1.0, 0.444], ["N", 0.6667, 0.1667, 0.444], ["N", 0.8333, 0.5, 0.444], ["N", 0.0, 0.8333, 0.444], ["N", 1.0, 0.3333, 0.444], ["Ga", 0.1667, 0.6667, 0.4049], ["Ga", 0.3333, 1.0, 0.4049], ["Ga", 0.1667, 0.1667, 0.4049], ["Ga", 0.3333, 0.5, 0.4049], ["Ga", 0.5, 0.8333, 0.4049], ["Ga", 0.5, 0.3333, 0.4049], ["Ga", 0.6667, 0.6667, 0.4049], ["Ga", 0.8333, 1.0, 0.4049], ["Ga", 0.6667, 0.1667, 0.4049], ["Ga", 0.8333, 0.5, 0.4049], ["Ga", 0.0, 0.8333, 0.4049], ["Ga", 1.0, 0.3333, 0.4049], ["N", 0.0, 0.5, 0.3921], ["N", 0.1667, 0.8333, 0.3921], ["N", 0.0, 0.0, 0.3921], ["N", 0.1667, 0.3333, 0.3921], ["N", 0.3333, 0.6667, 0.3921], ["N", 0.3333, 0.1667, 0.3921], ["N", 0.5, 0.5, 0.3921], ["N", 0.6667, 0.8333, 0.3921], ["N", 0.5, 0.0, 0.3921], ["N", 0.6667, 0.3333, 0.3921], ["N", 0.8333, 0.6667, 0.3921], ["N", 0.8333, 0.1667, 0.3921], ["Ga", 0.0, 0.5, 0.353], ["Ga", 0.1667, 0.8333, 0.353], ["Ga", 0.0, 0.0, 0.353], ["Ga", 0.1667, 0.3333, 0.353], ["Ga", 0.3333, 0.6667, 0.353], ["Ga", 0.3333, 0.1667, 0.353], ["Ga", 0.5, 0.5, 0.353], ["Ga", 0.6667, 0.8333, 0.353], ["Ga", 0.5, 0.0, 0.353], ["Ga", 0.6667, 0.3333, 0.353], ["Ga", 0.8333, 0.6667, 0.353], ["Ga", 0.8333, 0.1667, 0.353], ["N", 0.1667, 0.6667, 0.3402], ["N", 0.3333, 1.0, 0.3402], ["N", 0.1667, 0.1667, 0.3402], ["N", 0.3333, 0.5, 0.3402], ["N", 0.5, 0.8333, 0.3402], ["N", 0.5, 0.3333, 0.3402], ["N", 0.6667, 0.6667, 0.3402], ["N", 0.8333, 1.0, 0.3402], ["N", 0.6667, 0.1667, 0.3402], ["N", 0.8333, 0.5, 0.3402], ["N", 0.0, 0.8333, 0.3402], ["N", 1.0, 0.3333, 0.3402], ["H", 0.3333, 1.0, 0.3198], ["H", 0.1667, 0.1667, 0.3198], ["H", 0.3333, 0.5, 0.3198], ["H", 0.5, 0.8333, 0.3198], ["H", 0.6667, 0.6667, 0.3198], ["H", 0.6667, 0.1667, 0.3198], ["H", 0.8333, 0.5, 0.3198], ["H", 0.0, 0.8333, 0.3198], ["H", 1.0, 0.3333, 0.3198], ["Ga", 0.9881, 0.49, 0.9987], ["Ga", 0.1666, 0.8215, 0.9979], ["Ga", 0.9831, 0.9855, 0.002], ["Ga", 0.159, 0.3277, 0.9952], ["Ga", 0.3427, 0.6692, 0.9988], ["Ga", 0.326, 0.155, 0.9963], ["Ga", 0.5049, 0.5017, 0.9945], ["Ga", 0.6845, 0.8415, 0.0001], ["Ga", 0.5259, 0.0074, 0.9992], ["Ga", 0.6604, 0.3368, 0.0074], ["Ga", 0.8304, 0.6714, 0.0038], ["Ga", 0.8161, 0.1615, 0.0003], ["N", 0.1643, 0.6556, 0.0117], ["N", 0.3399, 0.9932, 0.0096], ["N", 0.1595, 0.1572, 0.0104], ["N", 0.3332, 0.4948, 0.0102], ["N", 0.5106, 0.8348, 0.0125], ["N", 0.4888, 0.3282, 0.0116], ["N", 0.663, 0.6652, 0.0134], ["N", 0.8346, 0.0084, 0.0157], ["N", 0.6651, 0.176, 0.0163], ["N", 0.8303, 0.5039, 0.0134], ["N", 0.0036, 0.8303, 0.0131], ["N", 0.9922, 0.3265, 0.0117], ["Ga", 0.1668, 0.6648, 0.0508], ["Ga", 0.3348, 0.9994, 0.0501], ["Ga", 0.1658, 0.1665, 0.0503], ["Ga", 0.333, 0.4987, 0.0498], ["Ga", 0.501, 0.833, 0.0514], ["Ga", 0.4952, 0.3329, 0.0515], ["Ga", 0.6641, 0.666, 0.0521], ["Ga", 0.8333, 0.0011, 0.0533], ["Ga", 0.6666, 0.1661, 0.0541], ["Ga", 0.8351, 0.5015, 0.0531], ["Ga", 0.002, 0.8339, 0.0524], ["Ga", 0.9998, 0.3318, 0.0507], ["N", 0.0, 0.5, 0.0647], ["N", 0.1667, 0.8333, 0.0647], ["N", 0.0, 0.0, 0.0647], ["N", 0.1667, 0.3333, 0.0647], ["N", 0.3333, 0.6667, 0.0647], ["N", 0.3333, 0.1667, 0.0647], ["N", 0.5, 0.5, 0.0647], ["N", 0.6667, 0.8333, 0.0647], ["N", 0.5, 0.0, 0.0647], ["N", 0.6667, 0.3333, 0.0647], ["N", 0.8333, 0.6667, 0.0647], ["N", 0.8333, 0.1667, 0.0647], ["Ga", 0.0, 0.5, 0.1038], ["Ga", 0.1667, 0.8333, 0.1038], ["Ga", 0.0, 0.0, 0.1038], ["Ga", 0.1667, 0.3333, 0.1038], ["Ga", 0.3333, 0.6667, 0.1038], ["Ga", 0.3333, 0.1667, 0.1038], ["Ga", 0.5, 0.5, 0.1038], ["Ga", 0.6667, 0.8333, 0.1038], ["Ga", 0.5, 0.0, 0.1038], ["Ga", 0.6667, 0.3333, 0.1038], ["Ga", 0.8333, 0.6667, 0.1038], ["Ga", 0.8333, 0.1667, 0.1038], ["N", 0.1667, 0.6667, 0.1166], ["N", 0.3333, 1.0, 0.1166], ["N", 0.1667, 0.1667, 0.1166], ["N", 0.3333, 0.5, 0.1166], ["N", 0.5, 0.8333, 0.1166], ["N", 0.5, 0.3333, 0.1166], ["N", 0.6667, 0.6667, 0.1166], ["N", 0.8333, 1.0, 0.1166], ["N", 0.6667, 0.1667, 0.1166], ["N", 0.8333, 0.5, 0.1166], ["N", 0.0, 0.8333, 0.1166], ["N", 1.0, 0.3333, 0.1166], ["Ga", 0.1667, 0.6667, 0.1557], ["Ga", 0.3333, 1.0, 0.1557], ["Ga", 0.1667, 0.1667, 0.1557], ["Ga", 0.3333, 0.5, 0.1557], ["Ga", 0.5, 0.8333, 0.1557], ["Ga", 0.5, 0.3333, 0.1557], ["Ga", 0.6667, 0.6667, 0.1557], ["Ga", 0.8333, 1.0, 0.1557], ["Ga", 0.6667, 0.1667, 0.1557], ["Ga", 0.8333, 0.5, 0.1557], ["Ga", 0.0, 0.8333, 0.1557], ["Ga", 1.0, 0.3333, 0.1557], ["N", 0.0, 0.5, 0.1684], ["N", 0.1667, 0.8333, 0.1684], ["N", 0.0, 0.0, 0.1684], ["N", 0.1667, 0.3333, 0.1684], ["N", 0.3333, 0.6667, 0.1684], ["N", 0.3333, 0.1667, 0.1684], ["N", 0.5, 0.5, 0.1684], ["N", 0.6667, 0.8333, 0.1684], ["N", 0.5, 0.0, 0.1684], ["N", 0.6667, 0.3333, 0.1684], ["N", 0.8333, 0.6667, 0.1684], ["N", 0.8333, 0.1667, 0.1684], ["Ga", 0.0, 0.5, 0.2075], ["Ga", 0.1667, 0.8333, 0.2075], ["Ga", 0.0, 0.0, 0.2075], ["Ga", 0.1667, 0.3333, 0.2075], ["Ga", 0.3333, 0.6667, 0.2075], ["Ga", 0.3333, 0.1667, 0.2075], ["Ga", 0.5, 0.5, 0.2075], ["Ga", 0.6667, 0.8333, 0.2075], ["Ga", 0.5, 0.0, 0.2075], ["Ga", 0.6667, 0.3333, 0.2075], ["Ga", 0.8333, 0.6667, 0.2075], ["Ga", 0.8333, 0.1667, 0.2075], ["N", 0.1667, 0.6667, 0.2203], ["N", 0.3333, 1.0, 0.2203], ["N", 0.1667, 0.1667, 0.2203], ["N", 0.3333, 0.5, 0.2203], ["N", 0.5, 0.8333, 0.2203], ["N", 0.5, 0.3333, 0.2203], ["N", 0.6667, 0.6667, 0.2203], ["N", 0.8333, 1.0, 0.2203], ["N", 0.6667, 0.1667, 0.2203], ["N", 0.8333, 0.5, 0.2203], ["N", 0.0, 0.8333, 0.2203], ["N", 1.0, 0.3333, 0.2203], ["H", 0.3333, 1.0, 0.2407], ["H", 0.1667, 0.1667, 0.2407], ["H", 0.3333, 0.5, 0.2407], ["H", 0.5, 0.8333, 0.2407], ["H", 0.6667, 0.6667, 0.2407], ["H", 0.6667, 0.1667, 0.2407], ["H", 0.8333, 0.5, 0.2407], ["H", 0.0, 0.8333, 0.2407], ["H", 1.0, 0.3333, 0.2407], ["N", 0.4772, 0.8136, 0.7703], ["Pr", 0.6178, 0.8694, 0.6195], ["La", 0.7327, 0.0697, 0.8725], ["Pr", 0.9924, 0.7416, 0.6995], ["O", 0.9975, 0.5181, 0.7097], ["La", 0.8759, 0.6674, 0.7768], ["N", 0.5567, 0.5114, 0.9582], ["Pr", 0.2672, 0.3511, 0.7508], ["O", 0.843, 0.8513, 0.7886], ["N", 0.5939, 0.1353, 0.9065], ["Pr", 0.5831, 0.3307, 0.7538], ["O", 0.3903, 0.4656, 0.7929], ["N", 0.3601, 0.2108, 0.7316], ["O", 0.4952, 0.6653, 0.6492], ["Pr", 0.0389, 0.0256, 0.8787], ["O", 0.9643, 0.9379, 0.9247], ["O", 0.1671, 0.8146, 0.6674], ["N", 0.7269, 0.8971, 0.7154], ["Pr", 0.3156, 0.5231, 0.6183], ["Pr", 0.6379, 0.5711, 0.8581], ["O", 0.0773, 0.8408, 0.8841], ["N", 0.8185, 0.1046, 0.7701], ["N", 0.7258, 0.5535, 0.9002], ["O", 0.0466, 0.9871, 0.6959], ["La", 0.2932, 0.062, 0.6921], ["O", 0.2711, 0.5145, 0.9037], ["La", 0.124, 0.413, 0.6906], ["Pr", 0.2722, 0.6975, 0.7451], ["O", 0.1489, 0.5958, 0.8545], ["O", 0.3688, 0.707, 0.9629], ["O", 0.8508, 0.9755, 0.8501], ["N", 0.6887, 0.0662, 0.9695], ["La", 0.5881, 0.1743, 0.6285], ["O", 0.1863, 0.8891, 0.5961], ["O", 0.7674, 0.6022, 0.6851], ["O", 0.3772, 0.1605, 0.6504], ["Pr", 0.6005, 0.6494, 0.7114], ["Pr", 0.2444, 0.1077, 0.6139], ["O", 0.1277, 0.7795, 0.9626], ["N", 0.1639, 0.2687, 0.6025], ["Pr", 0.4324, 0.1233, 0.8733], ["Pr", 0.7878, 0.371, 0.6862], ["O", 0.9305, 0.4556, 0.9635], ["La", 0.7335, 0.336, 0.8242], ["La", 0.2554, 0.0138, 0.7627], ["O", 0.6032, 0.8285, 0.9068], ["N", 0.3479, 0.5906, 0.7137], ["Pr", 0.8622, 0.0131, 0.677], ["Pr", 0.1203, 0.8174, 0.8354], ["La", 0.3695, 0.7665, 0.6745], ["Pr", 0.4604, 0.9364, 0.8105], ["Pr", 0.1553, 0.5718, 0.9405], ["Pr", 0.367, 0.7263, 0.8774], ["Pr", 0.9477, 0.0073, 0.7432], ["Pr", 0.6931, 0.5985, 0.6353], ["La", 0.3383, 0.3457, 0.9339], ["O", 0.4665, 0.7199, 0.8314], ["Pr", 0.5131, 0.9247, 0.9358], ["N", 0.8663, 0.6712, 0.6036], ["La", 0.9453, 0.6044, 0.8806], ["N", 0.1363, 0.3155, 0.9575], ["O", 0.5189, 0.5219, 0.5998], ["O", 0.8814, 0.2828, 0.8473], ["Pr", 0.9179, 0.3308, 0.7529], ["O", 0.1718, 0.0443, 0.8393], ["O", 0.5429, 0.9641, 0.6507], ["O", 0.802, 0.4225, 0.78], ["N", 0.4732, 0.1683, 0.587], ["O", 0.3916, 0.73, 0.5968], ["O", 0.2899, 0.8043, 0.914], ["La", 0.7375, 0.3551, 0.93], ["O", 0.5233, 0.3371, 0.8468], ["O", 0.053, 0.248, 0.7273], ["O", 0.4635, 0.1555, 0.7895], ["N", 0.656, 0.5804, 0.7533], ["O", 0.3561, 0.9059, 0.7173], ["O", 0.9424, 0.161, 0.8992], ["O", 0.5982, 0.1089, 0.8414], ["O", 0.2701, 0.1613, 0.9007], ["O", 0.3397, 0.8975, 0.8524], ["O", 0.2199, 0.8197, 0.7949], ["Pr", 0.9235, 0.1078, 0.9436], ["O", 0.8267, 0.8671, 0.9731], ["Pr", 0.7129, 0.714, 0.9315], ["Pr", 0.0735, 0.6898, 0.6228], ["N", 0.0637, 0.5018, 0.5996], ["O", 0.6975, 0.2461, 0.7266], ["O", 0.3119, 0.1413, 0.9596], ["N", 0.833, 0.5948, 0.8375], ["Pr", 0.1787, 0.9402, 0.9298], ["La", 0.2381, 0.5369, 0.8132], ["La", 0.9593, 0.2857, 0.6207], ["O", 0.1725, 0.3276, 0.8359], ["O", 0.721, 0.3939, 0.6433], ["O", 0.9507, 0.4418, 0.9079], ["N", 0.149, 0.1404, 0.7788], ["Pr", 0.3206, 0.2529, 0.8169], ["O", 0.1926, 0.5606, 0.6534], ["Pr", 0.9429, 0.0794, 0.8084], ["O", 0.7928, 0.8635, 0.6426], ["Pr", 0.6172, 0.9973, 0.7391], ["Pr", 0.0779, 0.3705, 0.8754], ["Pr", 0.5889, 0.7038, 0.7875], ["N", 0.7451, 0.1135, 0.5986], ["N", 0.9046, 0.2535, 0.6684], ["O", 0.031, 0.821, 0.7443], ["O", 0.1428, 0.4853, 0.7707]]}, "definitions": "The barrier for holes is the channel's valence edge less the insulator's, and that for electrons is the insulator's conduction edge less the channel's. By our own rule, the glass's valence edge passes over one filled level for every 20 anions, which in oxides usually puts it 0.2 to 0.7 eV under the highest, and with nitrogen can put it further. Its conduction edge passes over up to as many empty levels that are spread over fewer than ten atoms.", "run_times": ["r²SCAN and HSE06 on the channel's crystal in our DFT code (4 atoms): 11 s on 16 vCPUs (Intel Xeon).", "melt, quench and vibrations of the glass with PET-MAD, 6 runs (92 atoms): 854 to 1,510 s each on 4 vCPUs (AMD EPYC, Intel Xeon).", "r²SCAN relaxation of the glass in our DFT code, 6 runs (92 atoms): 516 to 866 s each on 16 vCPUs (AMD EPYC, Intel Xeon).", "levels of the glass in our DFT code, once with HSE06 and twice with dielectric-dependent PBE0, 6 runs (92 atoms): 494 to 630 s each on 16 vCPUs (Intel Xeon).", "melt and quench of the insulator on the channel with PET-MAD, 10 runs (275 atoms): 688 to 1,567 s each on 16 vCPUs (AMD EPYC, Intel Xeon).", "r²SCAN relaxation of the stack in our DFT code, 10 runs (365 atoms): 787 to 1,278 s each on 16 vCPUs (AMD EPYC, Intel Xeon)."]}